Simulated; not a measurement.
{"formula": "Sr2SnO4", "space_group": "Cmce", "property": "spin–orbit splittings at the band edges", "method": {"name": "r²SCAN with spin–orbit coupling", "program": "dft", "known_error": "In our tests on 11 semiconductors with no atom heavier than tellurium, r²SCAN's split-off energies were typically 5% under the measured ones (in Carrier and Wei, arXiv:cond-mat/0403409), while its gaps are usually too narrow, and its spin splittings have had only one test against measurement (Sakano et al., arXiv:1205.3005)."}, "notes": ["The bands, and so the gap, were made self-consistent with spin–orbit coupling, with no atom moved.", "The crystal has an inversion, which with time reversal keeps every level twofold, so no band's spins are split.", "Coordinates of k are in the reciprocal axes of the conventional cell.", "The remaining notes are on the crystal's structure and ground state.", "The gap in r²SCAN is typically 20 to 30% too narrow, by our tests."], "structure": {"cell": {"a": 5.718, "b": 12.535, "c": 5.807}, "sites": [["Sr", "8f", 0, 0.1469, 0.4873], ["Sn", "4a", 0, 0, 0], ["O", "8e", 0.25, 0.4833, 0.25], ["O", "8f", 0, 0.1628, 0.0468]], "relaxed_in": "r²SCAN", "starting_structure": "a calculated one from the Materials Project"}, "values": {"r²SCAN_gap_without_the_coupling_eV": 3.67, "r²SCAN_gap_with_the_coupling_eV": 3.67, "valence_top_at": "near k = (0, 1, 0.27)", "conduction_bottom_at": "Γ", "valence_spin_splitting_meV": 0, "valence_spin_splitting_coefficient_α_eV_Å": 0, "conduction_spin_splitting_meV": 0, "conduction_spin_splitting_coefficient_α_eV_Å": 0}, "measured": ["Measured: optical gap 4.6 eV (roughly, at an unstated temperature, by optical absorption)."], "ground_state": {"method": "r²SCAN", "program": "dft", "energy_above_hull_meV_per_atom": 0, "magnetic_order": "none"}, "notes_on_the_results": {"notes": ["Without the coupling, neither edge is a threefold level that lies clear of the other bands, so no split-off energy is given."]}, "run_times": {"this_property": ["r²SCAN+SOC single point with band energies (14 atoms, 48 k-points, with a search for the band edges): 3.1 min on 16 vCPUs (Intel Xeon)."]}}